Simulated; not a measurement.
{"formula": "KAg2IrBr8", "space_group": "P-1", "property": "Bader charges", "method": {"name": "r²SCAN+rVV10, with Bader's analysis of the density", "program": "our DFT code", "known_error": "In our tests on over 100 crystals, our DFT code's and VASP's mean charges of an element differed by 0.01 e in the median, and by about 0.3 e at most, in perchlorates, where our DFT code's match a calculation with all the electrons."}, "notes": ["Sites are numbered by element in the order of the structure's list, and are given only where an element's atoms differ by 0.05 e or more.", "A Bader charge is not an oxidation state: in a salt it's usually smaller, and in an alloy it also counts how the atoms share the space.", "Our own script averages the atoms' charges, and gives any maximum of the density on a bond between two like atoms of a non-metal or metalloid to those atoms.", "Electrons between the atoms, as in an electride, count as an atom's unless the density has a maximum there.", "The values leave out spin–orbit coupling."], "caution": "The crystal's structure or ground state is in some doubt; see the notes after the results.", "values": {"mean_charges_e": {"K": 0.83, "Ag": 0.6, "Ir": 0.73, "Br": -0.35}, "charges_of_unlike_sites_e": {"Br1": -0.32, "Br2": -0.26, "Br3": -0.31, "Br4": -0.49}, "mean_basin_volumes_Å3": {"K": 20.5, "Ag": 19.4, "Ir": 16.1, "Br": 32.2}}, "structure": {"cell": {"a": 6.176, "b": 6.657, "c": 8.67, "alpha": 90.28, "beta": 96.38, "gamma": 109.62}, "sites": [["K", "1a", 0, 0, 0], ["Ag", "2i", 0.0092, 0.4799, 0.7533], ["Ir", "1b", 0, 0, 0.5], ["Br", "2i", 0.2327, 0.2524, 0.3229], ["Br", "2i", 0.2425, 0.7718, 0.4843], ["Br", "2i", 0.2648, 0.2248, 0.7213], ["Br", "2i", 0.2949, 0.6901, -0.0152]], "relaxed_in": "r²SCAN+rVV10", "starting_structure": "a calculated one from the Alexandria database"}, "ground_state": {"method": "r²SCAN+rVV10", "program": "our DFT code", "energy_above_hull_meV_per_atom": 38, "magnetic_order": "none"}, "notes_on_the_results": {"notes": ["The remaining notes are on the crystal's structure and ground state.", "In our runs, under 1% of the halogen-rich crystals that began from a measured structure were metals without moments. So the real crystal may distort, split its valences or take moments, and have a gap, though HSE06 seldom opened one in such a metal's own structure."]}, "run_times": {"this_property": ["Our DFT code, r²SCAN+rVV10 single point with Bader charges (12 atoms, 288 k-points): 46 s on 16 vCPUs (Intel Xeon)."]}}